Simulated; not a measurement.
{"formula": "Ho2Mo2C3", "space_group": "C2/m", "property": "Seebeck coefficient against doping and temperature", "of": {"carriers": "electrons"}, "method": {"name": "Boltzmann equation at a constant relaxation time, on r²SCAN's bands with spin–orbit coupling", "program": "VASP 6.6.1 and BoltzTraP2 26.3.1", "known_error": "In our tests on six undoped semimetals at 300 K, it had the wrong sign in four, and missed the measured coefficients by 9 to 177 μV/K. In later tests with our DFT code on ScAs and WSi₂, whose bands overlap by over 1 eV, it had the right signs, and missed their small coefficients by up to 7 μV/K. Our only test on a doped crystal whose bands overlap by over 0.1 eV in r²SCAN was Cu₃SbSe₄, which is really a semiconductor, and there it missed measured coefficients by up to 340 μV/K."}, "notes": ["The bands are VASP's, with its own PAW files, since our DFT code can't give spin–orbit coupling with the PAW files that we made to hold 4f in the core. So their gap without the coupling can differ from the ground state's.", "Each mass is that of one parabolic band with as many electrons and the same conductivity or Seebeck coefficient. Those are of the electrons alone, and count the undoped crystal's own among them.", "The values without an axis are for grains of all orientations side by side. In so low a symmetry the axes are the conductivity's principal ones, which are found anew at each doping and temperature.", "While one sign of carrier conducts, the coefficient depends on how the relaxation time changes with energy, and not on its length. The second set of values has scattering in proportion to the density of states, which in doped crystals missed measurements by more, nearly always falling short, and sometimes had the wrong sign. Among undoped semimetals it had the measured sign in CoSi, NbP, NbAs, TaAs and ScAs, but on r²SCAN's bands not in Fe₂VAl.", "Doping only moves the Fermi level in the static crystal's bands, which is crude at 10²¹ per cm³. Phonon drag and polarons are left out, and whether the crystal can be so doped or so heated isn't calculated.", "The remaining notes are on the crystal's structure and ground state.", "Ho is calculated as trivalent, with its 4f electrons held in the core, so their moment and levels are left out. Its PAW file is pslibrary's, regenerated with an added f projector that was set by agreement with VASP."], "caution": "Some of these results are doubtful; see the notes after them.", "structure": {"cell": {"a": 11.666, "b": 3.326, "c": 5.689, "beta": 112.28}, "sites": [["Ho", "4i", 0.3898, 0, 0.1751], ["Mo", "4i", 0.157, 0, 0.326], ["C", "2a", 0, 0, 0], ["C", "4i", 0.2485, 0, 0.7338]], "relaxed_in": "r²SCAN", "starting_structure": "a measured one from the Crystallography Open Database"}, "values": {"net_doping_per_cm3": [1e+18, 1e+19, 1e+20, 1e+21], "seebeck_coefficient_microvolt_per_K": {"300 K": [-10, -10, -11, -12], "600 K": [-15, -15, -15, -18], "900 K": [-15, -15, -16, -18]}, "seebeck_coefficient_with_scattering_by_density_of_states_microvolt_per_K": {"300 K": [0, 0, 1, 8], "600 K": [-1, -1, 0, 12], "900 K": [0, 0, 1, 12]}, "seebeck_coefficient_by_axis_microvolt_per_K": {"best conducting": {"300 K": [-2, -2, -3, -9], "600 K": [-2, -2, -3, -9], "900 K": [-1, -2, -2, -6]}, "second": {"300 K": [-12, -12, -12, -12], "600 K": [-18, -19, -19, -19], "900 K": [-19, -19, -19, -21]}, "third": {"300 K": [-25, -25, -25, -19], "600 K": [-36, -36, -36, -33], "900 K": [-39, -39, -39, -39]}}, "conductivity_over_relaxation_time_1e18_per_ohm_m_s": {"300 K": [170, 170, 170, 190], "600 K": [170, 170, 180, 190], "900 K": [180, 180, 180, 190]}, "conductivity_over_relaxation_time_by_axis_1e18_per_ohm_m_s": {"best conducting": {"300 K": [230, 230, 230, 240], "600 K": [240, 240, 240, 250], "900 K": [250, 250, 250, 250]}, "second": {"300 K": [170, 170, 170, 190], "600 K": [170, 170, 170, 190], "900 K": [170, 170, 180, 180]}, "third": {"300 K": [110, 110, 110, 140], "600 K": [110, 110, 110, 130], "900 K": [110, 110, 120, 130]}}, "undoped_seebeck_coefficient_microvolt_per_K": {"300 K": -10, "600 K": -15, "900 K": -15}, "undoped_seebeck_coefficient_with_scattering_by_density_of_states_microvolt_per_K": {"300 K": 0, "600 K": -1, "900 K": 0}, "undoped_seebeck_coefficient_by_axis_microvolt_per_K": {"best conducting": {"300 K": -2, "600 K": -2, "900 K": -1}, "second": {"300 K": -12, "600 K": -18, "900 K": -19}, "third": {"300 K": -25, "600 K": -36, "900 K": -39}}, "undoped_conductivity_over_relaxation_time_1e18_per_ohm_m_s": {"300 K": 170, "600 K": 170, "900 K": 180}, "undoped_conductivity_over_relaxation_time_by_axis_1e18_per_ohm_m_s": {"best conducting": {"300 K": 230, "600 K": 240, "900 K": 250}, "second": {"300 K": 170, "600 K": 170, "900 K": 170}, "third": {"300 K": 110, "600 K": 110, "900 K": 110}}, "undoped_carriers_of_each_sign_per_cm3": {"300 K": 1.7e+21, "600 K": 1.8e+21, "900 K": 2e+21}, "fermi_level_above_the_conduction_band_bottom_eV": {"300 K": [0.54, 0.54, 0.54, 0.6], "600 K": [0.53, 0.53, 0.54, 0.6], "900 K": [0.53, 0.53, 0.53, 0.58]}, "conductivity_mass_in_electron_masses": {"300 K": [0.47, 0.47, 0.47, 0.51], "600 K": [0.49, 0.49, 0.49, 0.54], "900 K": [0.54, 0.54, 0.54, 0.6]}, "seebeck_mass_in_electron_masses": {"300 K": [1.1, 1.1, 1.1, 1.4], "600 K": [1.1, 1.1, 1.1, 1.3], "900 K": [1.1, 1.1, 1.1, 1.2]}, "highest_power_factor_over_relaxation_time_1e10_W_per_m_K2_s": {"300 K": 2.9, "600 K": 6.3, "900 K": 6.5}, "doping_at_that_power_factor_per_cm3": {"300 K": 9e+20, "600 K": 1e+21, "900 K": 1e+21}, "seebeck_coefficient_at_that_power_factor_microvolt_per_K": {"300 K": -12, "600 K": -18, "900 K": -18}, "overlap_of_these_bands_eV": 1.16}, "ground_state": {"method": "r²SCAN", "program": "our DFT code", "energy_above_hull_meV_per_atom": 0, "magnetic_order_without_4f_moments": "none"}, "notes_on_the_results": {"notes": ["The undoped crystal's own electrons and holes change the coefficient by 10 μV/K or more up to 10²¹ per cm³ at 300 K, up to 10²¹ at 600 K and up to 10²¹ at 900 K, and the second set's often at heavier doping and lower temperature too. Those values hang on the overlap, and on giving electrons and holes the same relaxation time. r²SCAN can close a real gap.", "The bands have an overlap of 1.16 eV, against an overlap of 1.15 eV without spin–orbit coupling. A narrow gap or an overlap can change much with the method, and these results with it. The 4f electrons of Ho are held in the core. That leaves out their moments, which would scatter the carriers, and their levels, which may lie in the gap and trap them.", "Within 0.3 eV of their bottom, the conduction bands have minima at the zone-boundary point k = (1, 0, −0.5) (one valley) and at a point near k = (0.57, 0.48, −0.08) (4 valleys, 0.10 eV higher). Here k is in the reciprocal axes of the conventional cell. Valleys with a barrier of under 15 meV between them count as one.", "BoltzTraP2 interpolated the bands from 665 k-points that symmetry leaves distinct, and misses further points in and around the overlap by about 6 meV.", "If the real crystal has a gap, even HSE06 may leave it too narrow or closed, since the structure was relaxed without one, which can move the bonds that set it.", "The undoped values hang on the overlap, and the coefficient above all on the assumption that electrons and holes have the same relaxation time.", "The highest power factor is sought among the dopings of 10¹⁷ to 10²¹ per cm³ that give the coefficient the carriers' own sign, and leave the Fermi level within 0.5 eV of the overlap. At 600 and 900 K it is still rising at one of those limits. At 300, 600 and 900 K its coefficient is under 100 μV/K in size, so the carriers' own conduction of heat would leave a poor thermoelectric.", "The remaining notes are on the crystal's structure and ground state.", "Learned potentials relaxed some other structures of this formula and put them higher, and DFT didn't calculate them, so one may still be lower."]}, "run_times": {"this_property": ["VASP, r²SCAN single point (7 atoms, 48 k-points, light settings): 46 s on 4 vCPUs (AMD EPYC).", "VASP, r²SCAN single point (7 atoms, 480 k-points): 90 s on 16 vCPUs (AMD EPYC).", "VASP, r²SCAN single point with band energies (7 atoms, 432 k-points, bands at 325 k-points): 3.7 min on 16 vCPUs (AMD EPYC).", "VASP, r²SCAN+SOC single point with band energies, 3 runs (7 atoms, 540 k-points): from 13 min (bands at 121 k-points) to 21 min (bands at 273 k-points) on 32 vCPUs (AMD EPYC), summing to 55 min.", "BoltzTraP2, band interpolation and Boltzmann transport (7 atoms, 14 bands, 665 irreducible k-points): 20 s on 4 vCPUs (AMD EPYC).", "BoltzTraP2, band interpolation and search for valleys (7 atoms, 14 bands, 665 irreducible k-points): 12 s on 4 vCPUs (AMD EPYC).", "Together these used 31 vCPU-hours."]}}